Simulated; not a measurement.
{"formula": "Sr2Ca6RhAu", "space_group": "Fm-3m", "property": "Bader charges", "method": {"name": "r²SCAN, with Bader's analysis of the density", "program": "our DFT code", "known_error": "In our tests on over 100 crystals, our DFT code's and VASP's mean charges of an element differed by 0.01 e in the median, and by about 0.3 e at most, in perchlorates, where our DFT code's match a calculation with all the electrons."}, "notes": ["A Bader charge is not an oxidation state: in a salt it's usually smaller, and in an alloy it also counts how the atoms share the space.", "Our own script averages the atoms' charges, and gives any maximum of the density on a bond between two like atoms of a non-metal or metalloid to those atoms.", "Electrons between the atoms, as in an electride, count as an atom's unless the density has a maximum there.", "The values leave out spin–orbit coupling."], "structure": {"cell": {"a": 11.508}, "sites": [["Sr", "8c", 0.25, 0.25, 0.25], ["Ca", "24e", 0.2424, 0, 0], ["Rh", "4a", 0, 0, 0], ["Au", "4b", 0.5, 0.5, 0.5]], "relaxed_in": "r²SCAN", "starting_structure": "a calculated one from the Alexandria database"}, "values": {"mean_charges_e": {"Sr": 0.65, "Ca": 1.0, "Rh": -4.17, "Au": -3.16}, "mean_basin_volumes_Å3": {"Sr": 40.3, "Ca": 24.2, "Rh": 82.0, "Au": 73.1}}, "ground_state": {"method": "r²SCAN", "program": "our DFT code", "energy_above_hull_meV_per_atom": 26, "magnetic_order": "none"}, "run_times": {"this_property": ["Our DFT code, r²SCAN single point with Bader charges (10 atoms, 6×6×6 k-mesh): 19 s on 4 vCPUs (AMD EPYC)."]}}